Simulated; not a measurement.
{"formula": "Ba2Mn2O5", "space_group": "Pbam", "property": "lattice thermal conductivity", "of": {"temperature_K": 300}, "method": {"name": "the phonons' Boltzmann equation with three-phonon, four-phonon and isotope scattering but none by spins, and wave-like tunnelling between branches, on forces from r²SCAN+U", "program": "The DFT code, phono3py 4.13 and FourPhonon 1.3, with our own scripts for the force constants", "known_error": "In our test of r²SCAN near 300 K on 44 crystals that are bonded in three dimensions, it lay typically 13% above single crystals' measured values and 50% above polycrystals', and one in ten was off by a factor of 2. None of those was a metal or a magnet, or held hydrogen."}, "notes": ["The crystal is taken as perfectly ordered, and any mixing of its elements on one kind of site, as in a solid solution, would usually lower the conductivity, and greatly if their masses differ widely.", "The conductivity is a mean over directions, for the perfect lattice as it is at 0 K, whether or not that survives to this temperature.", "The force constants were fitted to the forces in 40 randomly displaced supercells, with Born charges found by perturbation theory with PBEsol+U, on the crystal as relaxed in that, with a U of 3.9 eV on Mn.", "The forces are those of the antiferromagnetic state that was calculated, at 0 K. Heat that the spins carry is left out, and so is their scattering of phonons. That scattering would lower the lattice's part, above all where the spins are disordered. In our test at 300 K, MnF₂, MnO and MnTe, and NiO and Fe₂O₃ with a U, came out at 0.7 to 1.4 times their measured conductivities, but Cr₂O₃ at 3.4 times.", "The strongest bonds set the cubic forces' share, which says little of a loosely held atom.", "The carriers' medians are weighted by the heat that each mode carries, and that of the free path needn't be the product of the other two. These medians follow whichever modes still carry the heat, so more scattering can raise them.", "Branches are counted from the lowest at each wavevector.", "The phonons' mesh has 385 wavevectors, and a listed mode's share of the heat is that of all its equivalent wavevectors together. The modes nearest Γ also stand for the longer waves that the mesh misses, so their shares, and those of the lowest frequencies, depend on the mesh.", "Tunnelling between branches is in the conductivity, and is left out of the shares of the heat and of the medians.", "The heat capacity and the diffusivity too are the vibrations' alone.", "Wavevectors q are in the reciprocal axes of the conventional cell.", "The remaining notes are on the crystal's structure and ground state.", "In our tests on oxides, the gap in r²SCAN with a U missed measured ones by 0.5 eV on average, and was about as often too wide as too narrow.", "r²SCAN+U can choose the wrong magnetic order, or give one to a crystal that really has none."], "caution": "The crystal's structure or ground state is in some doubt; see the notes after the results.", "values": {"conductivity_W_per_m_K": 6.3, "conductivity_by_axis_W_per_m_K": {"a": 5.8, "b": 5.5, "c": 7.6}, "isotopically_pure_conductivity_W_per_m_K": 6.3, "conductivity_in_100_nm_grains_W_per_m_K": 4.1, "conductivity_by_axis_within_one_100_nm_grain_W_per_m_K": {"a": 3.7, "b": 3.3, "c": 5.3}, "frequency_below_which_heat_is_carried_in_100_nm_grains_cm-1": {"50%": 80, "90%": 261}, "percent_of_heat_by_the_lowest_three_branches_in_100_nm_grains": 51, "lattice_thermal_diffusivity_mm2_per_s": 2.6, "isochoric_heat_capacity_MJ_per_m3_K": 2.45, "heat_carriers": {"median_free_path_nm": 48, "median_speed_km_per_s": 3.1, "median_lifetime_ps": 13, "percent_of_heat_capacity_that_carries_half_the_heat": 0.69}, "frequency_below_which_heat_is_carried_cm-1": {"50%": 63, "90%": 230}, "percent_of_heat_by_frequency_cm-1": {"0 to 50": 35, "50 to 100": 41, "100 to 150": 7, "150 to 200": 5, "200 to 250": 5, "250 to 300": 3, "over 300": 4}, "percent_of_heat_by_branch": {"1": 20, "2": 23, "3": 22, "4": 4, "5": 6, "6": 1, "7 to 54": 22}, "modes_that_carry_the_most_heat": [{"branch": 3, "at": "q = (1/7, 0, 0)", "equivalent_wavevectors": 2, "frequency_cm-1": 46, "speed_km_per_s": 5.4, "lifetime_ps": 36, "percent_of_heat": 3.2}, {"branch": 3, "at": "q = (1/7, 1/5, 0)", "equivalent_wavevectors": 4, "frequency_cm-1": 57, "speed_km_per_s": 5.3, "lifetime_ps": 23, "percent_of_heat": 3.0}, {"branch": 3, "at": "q = (0, 1/5, 0)", "equivalent_wavevectors": 2, "frequency_cm-1": 34, "speed_km_per_s": 5.6, "lifetime_ps": 49, "percent_of_heat": 2.9}, {"branch": 3, "at": "q = (0, 1/5, 1/11)", "equivalent_wavevectors": 4, "frequency_cm-1": 59, "speed_km_per_s": 5.6, "lifetime_ps": 20, "percent_of_heat": 2.8}, {"branch": 2, "at": "q = (0, 1/5, 0)", "equivalent_wavevectors": 2, "frequency_cm-1": 22, "speed_km_per_s": 3.6, "lifetime_ps": 100, "percent_of_heat": 2.5}, {"branch": 3, "at": "q = (0, 0, 1/11)", "equivalent_wavevectors": 2, "frequency_cm-1": 47, "speed_km_per_s": 5.8, "lifetime_ps": 24, "percent_of_heat": 2.3}, {"branch": 1, "at": "q = (0, 0, 1/11)", "equivalent_wavevectors": 2, "frequency_cm-1": 28, "speed_km_per_s": 3.5, "lifetime_ps": 63, "percent_of_heat": 2.2}, {"branch": 3, "at": "q = (1/7, 0, 1/11)", "equivalent_wavevectors": 4, "frequency_cm-1": 67, "speed_km_per_s": 5.4, "lifetime_ps": 16, "percent_of_heat": 2.2}], "heat_capacity_weighted_anharmonic_linewidth_percent_of_frequency": 1.8, "cubic_forces_at_classical_thermal_displacements_percent_of_harmonic": 16, "four_phonon_percent_of_heat_carrying_phonons_scattering": 4, "tunnelling_percent_of_conductivity": 5}, "structure": {"cell": {"a": 5.757, "b": 11.357, "c": 3.884}, "sites": [["Ba", "4g", 0.2431, 0.1316, 0], ["Mn", "4h", 0.2288, 0.872, 0.5], ["O", "2b", 0, 0, 0.5], ["O", "4g", 0.2373, 0.3887, 0], ["O", "4h", 0.0193, 0.2642, 0.5]], "relaxed_in": "r²SCAN+U (U = 1.7 eV on Mn)", "starting_structure": "a guess, made by putting other elements into another crystal's structure, and relaxing or resizing it with learned potentials"}, "ground_state": {"method": "r²SCAN+U", "program": "dft", "energy_above_hull_meV_per_atom": 22, "magnetic_order": "antiferromagnetic"}, "notes_on_the_results": {"notes": ["The conductivity would be 4% higher without four-phonon scattering, and unchanged in the relaxation-time approximation.", "Our own correction for the longest sound waves, which phono3py's mesh samples poorly, gives 15% of the conductivity.", "The grains' walls are taken to scatter every phonon. The conductivity in grains includes 0.32 W/(m K) of tunnelling, which was calculated again with the walls' scattering added to the modes' widths. The values by axis within one grain include tunnelling.", "Tunnelling isn't calculated again for the mean values without four-phonon scattering and with one isotope of each element, but is held at 0.32 W/(m K).", "By the fitted force constants, the lowest optical mode at Γ is 74 cm⁻¹, moving the atoms mostly along a, with 75% of its kinetic energy on Ba and 16% on Mn; and the lowest mode of the waves that double the cell, at q = (0, 1/2, 0), is 47 cm⁻¹, moving the atoms mostly along a, with 65% of its kinetic energy on Ba, 21% on Mn and 14% on O. A mode can be low because its atoms are heavy, so these shares needn't show which atom is held most loosely.", "A separate calculation of its harmonic spectrum, by frozen waves, found no imaginary mode at its own wavevectors.", "The remaining notes are on the crystal's structure and ground state.", "The crystal lies 22 meV per atom above another structure of this formula, one from our own calculations in space group Ama2.", "In rougher runs, whose k-points may differ, another magnetic order lies only 1.4 meV per Mn below the one that is given, and has a gap in r²SCAN+U that is about 1.0 eV narrower."]}, "run_times": {"this_property": ["Drawing of randomly displaced supercells: 2 s on 4 vCPUs (AMD EPYC).", "r²SCAN+U single point, 44 runs (spin-polarised): from 58 s (108 atoms, 6 k-points) to 6.7 min (180 atoms, 12 k-points) on 16 vCPUs (AMD EPYC), summing to 92 min.", "PBEsol+U single point, 2 runs (36 atoms, 16 k-points, spin-polarised): 20 to 21 s each on 4 vCPUs (AMD EPYC).", "PBEsol+U single point (36 atoms, 80 k-points, spin-polarised): 19 s on 16 vCPUs (AMD EPYC).", "PBEsol+U search for the lowest filling of the orbitals (36 atoms, 8 k-points, spin-polarised, light settings): 16 s on 4 vCPUs (AMD EPYC).", "PBEsol+U relaxation (36 atoms, 16 k-points, spin-polarised, 6 steps): 16 s on 16 vCPUs (AMD EPYC).", "PBEsol+U single point with band energies, 2 runs (36 atoms, 80 k-points, spin-polarised): 23 s (bands at 17 k-points) and 46 s (bands at 59 k-points) on 16 vCPUs (AMD EPYC).", "PBEsol+U DFPT permittivity and Born charges with their ground state (36 atoms, 36 k-points, further k-points of its own for the field's response, spin-polarised): 2.7 min on 16 vCPUs (AMD EPYC).", "phono3py and FourPhonon, phonon Boltzmann transport with three-phonon scattering and randomly sampled four-phonon processes, after a fit of force constants to given forces (18 atoms, 385 three-phonon q-points): 3.8 min on 16 vCPUs (AMD EPYC).", "Together these used 27 vCPU-hours."]}}